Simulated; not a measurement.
{"series": "Adatoms on monolayer TiS₃", "what_changes": "what is put in", "about": "These values are gathered from the members' own records, and the series may have further members that aren't given here. A pair of members is compared in the methods that have both. The methods disagree on it if two put it in opposite orders, each by more than any stated margin, and it's otherwise too close to tell if one is within that margin. Signs are counted likewise. A percentage is null where the mean size is within the margin. Agreement between methods doesn't show that they're right.", "quantities": [{"quantity": "the neutral defect's formation energy, with every element from its own phase, in eV", "methods_and_checks": ["Plane-wave DFT, of single defects or pairs in free-standing monolayers, in cells of 72 to 252 sites at Γ, with no spin–orbit coupling. Each charge's lowest shape and spin was searched for, and charged cells are corrected to a lone defect. HSE06, r²SCAN+rVV10 and rev-vdW-DF2 are relaxed on their own lattices. The screened hybrid, whose exact exchange follows the sheet's screening, is a single point on HSE06's structure. X_Y is X on a site of Y, v a vacancy, ad an adatom and i an interstitial. The levels missed their lab check, by about 15% of the gap against 12 that were measured on substrates, and ordered those no better than chance. HSE06's type of doping was right in 24 of 26 cases. No formation energy was checked against a measurement."], "members": [{"member": "H_ad", "note": "The defect overlaps its images, so this value depends on the cell's size. In r²SCAN+rVV10 it moves by +0.20 eV from Γ to the zone's boundary. In r²SCAN+rVV10, rev-vdW-DF2 and r²SCAN+rVV10 in the large cell a carrier spreads over the cell, unlike in HSE06. At the charge 0 the same atoms were 0.3 eV lower as another defect, in HSE06, which isn't counted.", "HSE06": 0.9, "r²SCAN+rVV10": 0.78, "rev-vdW-DF2": 0.7}, {"member": "O_ad", "note": "At the charge 0 the same atoms were 0.4 eV lower as another defect, in HSE06, which isn't counted.", "HSE06": -0.17, "r²SCAN+rVV10": -0.41, "rev-vdW-DF2": -0.45}, {"member": "F_ad", "note": "A carrier spreads over the cell, so this value depends on the cell's size. At the charge 0 the same atoms were 0.3 eV lower as another defect, in HSE06, which isn't counted.", "HSE06": -0.78}, {"member": "Al_ad", "note": "A carrier spreads over the cell, so this value depends on the cell's size. In r²SCAN+rVV10 it moves by +0.51 eV from Γ to the zone's boundary. In HSE06 the neutral adatom has moved one of the sheet's atoms 1.3 Å off its site, so this isn't a plain adatom's value. At the charge 0, r²SCAN+rVV10 has another shape or spin than HSE06, and rev-vdW-DF2 starts from that. At the charge 0 the same atoms were 0.3 eV lower as another defect, in HSE06, which isn't counted.", "HSE06": 0.85, "r²SCAN+rVV10": 0.72, "rev-vdW-DF2": 0.52}, {"member": "S_ad", "note": "The defect overlaps its images, so this value depends on the cell's size. In r²SCAN+rVV10 it moves by +0.14 eV from Γ to the zone's boundary. At the charge 0, r²SCAN+rVV10 has another shape or spin than HSE06, and rev-vdW-DF2 starts from that.", "HSE06": 1.27, "r²SCAN+rVV10": 1.25, "rev-vdW-DF2": 1.05}, {"member": "Cl_ad", "HSE06": 0.68, "r²SCAN+rVV10": 0.37, "rev-vdW-DF2": 0.36}, {"member": "Ti_ad", "note": "The defect overlaps its images, so this value depends on the cell's size. In r²SCAN+rVV10 it moves by +0.46 eV from Γ to the zone's boundary. In rev-vdW-DF2 a carrier spreads over the cell, unlike in HSE06. At the charge 0, r²SCAN+rVV10 has another shape or spin than HSE06, and rev-vdW-DF2 starts from that. At the charge 0 the same atoms were 0.7 eV lower as another defect, in HSE06, which isn't counted.", "HSE06": -0.51, "r²SCAN+rVV10": -0.75, "rev-vdW-DF2": -0.9}, {"member": "Ni_ad", "note": "Its reservoir is a metal that HSE06 suits poorly. At the charge 0 the same atoms were 0.9 eV lower as another defect, in HSE06, which isn't counted.", "HSE06": 1.42, "r²SCAN+rVV10": 1.52, "rev-vdW-DF2": 1.28}, {"member": "Au_ad", "note": "The defect overlaps its images, so this value depends on the cell's size. In r²SCAN+rVV10 it moves by +0.19 eV from Γ to the zone's boundary. In r²SCAN+rVV10 and rev-vdW-DF2 a carrier spreads over the cell, unlike in HSE06.", "HSE06": 1.97, "r²SCAN+rVV10": 2.04, "rev-vdW-DF2": 1.81}], "agreement": {"margin": 0.1, "all methods": {"on_each_member's_sign": {"agree": 8, "disagree": 0}, "on_each_pair's_order": {"agree": 27, "disagree": 0, "too_close_to_tell": 1}}, "r²SCAN+rVV10 against HSE06": {"on_each_member's_sign": {"agree": 8, "disagree": 0}, "on_each_pair's_order": {"agree": 27, "disagree": 0, "too_close_to_tell": 1}, "mean_difference": -0.111, "mean_absolute_difference_as_percent_of_the_mean_size": 15.8, "mean_absolute_difference_in_changes_between_members_as_percent_of_their_mean_size": 18.8}, "rev-vdW-DF2 against HSE06": {"on_each_member's_sign": {"agree": 8, "disagree": 0}, "on_each_pair's_order": {"agree": 27, "disagree": 0, "too_close_to_tell": 1}, "mean_difference": -0.255, "mean_absolute_difference_as_percent_of_the_mean_size": 26.3, "mean_absolute_difference_in_changes_between_members_as_percent_of_their_mean_size": 11.1}}}, {"quantity": "the (+1/0) level, in eV above the middle of each method's own gap", "methods_and_checks": ["Plane-wave DFT, of single defects or pairs in free-standing monolayers, in cells of 72 to 252 sites at Γ, with no spin–orbit coupling. Each charge's lowest shape and spin was searched for, and charged cells are corrected to a lone defect. HSE06, r²SCAN+rVV10 and rev-vdW-DF2 are relaxed on their own lattices. The screened hybrid, whose exact exchange follows the sheet's screening, is a single point on HSE06's structure. X_Y is X on a site of Y, v a vacancy, ad an adatom and i an interstitial. The levels missed their lab check, by about 15% of the gap against 12 that were measured on substrates, and ordered those no better than chance. HSE06's type of doping was right in 24 of 26 cases. No formation energy was checked against a measurement."], "members": [{"member": "H_ad", "note": "HSE06's gap is 1.09 eV. The defect overlaps its images, so this value depends on the cell's size. In r²SCAN+rVV10 it moves by +0.16 eV from Γ to the zone's boundary. In r²SCAN+rVV10, rev-vdW-DF2, r²SCAN+rVV10 with spin–orbit coupling and r²SCAN+rVV10 in the large cell a carrier spreads over the cell, unlike in HSE06. At the charge +1 the same atoms were 0.3 eV lower as another defect, in HSE06, which isn't counted. At the charge 0 the same atoms were 0.3 eV lower as another defect, in HSE06, which isn't counted.", "HSE06": 0.09, "screened hybrid": 0.08, "r²SCAN+rVV10": -0.03, "rev-vdW-DF2": -0.13}, {"member": "O_ad", "note": "HSE06's gap is 1.09 eV. At the charge +1, r²SCAN+rVV10 has another shape or spin than HSE06, and rev-vdW-DF2 starts from that. At the charge 0 the same atoms were 0.4 eV lower as another defect, in HSE06, which isn't counted.", "HSE06": -0.21, "screened hybrid": -0.28, "r²SCAN+rVV10": -0.33, "rev-vdW-DF2": -0.36}, {"member": "F_ad", "note": "HSE06's gap is 1.09 eV. A carrier spreads over the cell at one of the two charges, so this value depends on the cell's size. At the charge +1 the same atoms were 0.7 eV lower as another defect, in r²SCAN+rVV10's rough search, which isn't counted. At the charge 0 the same atoms were 0.3 eV lower as another defect, in HSE06, which isn't counted. In HSE06 the charge 0 is never the lowest (negative U).", "HSE06": -0.07, "screened hybrid": -0.2}, {"member": "Al_ad", "note": "HSE06's gap is 1.09 eV. A carrier spreads over the cell, so this is a shallow, band-like level whose depth is mostly set by the cell's size, above all in the screened hybrid. In r²SCAN+rVV10 it moves by +0.20 eV from Γ to the zone's boundary. In HSE06 the neutral adatom has moved one of the sheet's atoms 1.3 Å off its site, so this isn't a plain adatom's value. At the charge +1, r²SCAN+rVV10 has another shape or spin than HSE06, and rev-vdW-DF2 starts from that. At the charge 0, r²SCAN+rVV10 has another shape or spin than HSE06, and rev-vdW-DF2 starts from that. At the charge +1 the same atoms were 0.5 eV lower as another defect, in r²SCAN+rVV10's rough search, which isn't counted. At the charge 0 the same atoms were 0.3 eV lower as another defect, in HSE06, which isn't counted.", "HSE06": 0.2, "screened hybrid": 0.11, "r²SCAN+rVV10": -0.13, "rev-vdW-DF2": -0.19}, {"member": "S_ad", "note": "HSE06's gap is 1.09 eV. At the charge 0, r²SCAN+rVV10 has another shape or spin than HSE06, and rev-vdW-DF2 starts from that.", "HSE06": -0.12, "screened hybrid": -0.1, "r²SCAN+rVV10": -0.19}, {"member": "Cl_ad", "note": "Its atoms didn't stay as named."}, {"member": "Ti_ad", "note": "HSE06's gap is 1.09 eV. The defect overlaps its images, so this value depends on the cell's size. In r²SCAN+rVV10 it moves by +0.19 eV from Γ to the zone's boundary. In rev-vdW-DF2 a carrier spreads over the cell, unlike in HSE06. At the charge 0, r²SCAN+rVV10 has another shape or spin than HSE06, and rev-vdW-DF2 starts from that. At the charge 0 the same atoms were 0.7 eV lower as another defect, in HSE06, which isn't counted.", "HSE06": -0.01, "screened hybrid": 0.01, "r²SCAN+rVV10": -0.05, "rev-vdW-DF2": -0.16}, {"member": "Ni_ad", "note": "HSE06's gap is 1.09 eV. At the charge +1, r²SCAN+rVV10 has another shape or spin than HSE06, and rev-vdW-DF2 starts from that. At the charge +1 the same atoms were 1.1 eV lower as another defect, in r²SCAN+rVV10's rough search, which isn't counted. At the charge 0 the same atoms were 0.9 eV lower as another defect, in HSE06, which isn't counted.", "HSE06": -0.11, "screened hybrid": -0.35, "r²SCAN+rVV10": -0.31, "rev-vdW-DF2": -0.43}, {"member": "Au_ad", "note": "HSE06's gap is 1.09 eV. The defect overlaps its images, so this value depends on the cell's size. In r²SCAN+rVV10 it moves by +0.19 eV from Γ to the zone's boundary. In r²SCAN+rVV10, rev-vdW-DF2 and r²SCAN+rVV10 with spin–orbit coupling a carrier spreads over the cell, unlike in HSE06. At the charge +1 the same atoms were 0.5 eV lower as another defect, in r²SCAN+rVV10's rough search, which isn't counted.", "HSE06": -0.06, "screened hybrid": 0.02, "r²SCAN+rVV10": -0.05, "rev-vdW-DF2": -0.15}], "agreement": {"margin": 0.1, "all methods": {"on_each_member's_sign": {"agree": 2, "disagree": 1, "too_close_to_tell": 5}, "on_each_pair's_order": {"agree": 10, "disagree": 0, "too_close_to_tell": 18}}, "screened hybrid against HSE06": {"on_each_member's_sign": {"agree": 3, "disagree": 0, "too_close_to_tell": 5}, "on_each_pair's_order": {"agree": 11, "disagree": 0, "too_close_to_tell": 17}, "mean_difference": -0.0525, "mean_absolute_difference_as_percent_of_the_mean_size": 75.9, "mean_absolute_difference_in_changes_between_members_as_percent_of_their_mean_size": 79.9}, "r²SCAN+rVV10 against HSE06": {"on_each_member's_sign": {"agree": 3, "disagree": 1, "too_close_to_tell": 3}, "on_each_pair's_order": {"agree": 8, "disagree": 0, "too_close_to_tell": 13}, "mean_difference": -0.124, "mean_absolute_difference_as_percent_of_the_mean_size": 111.2, "mean_absolute_difference_in_changes_between_members_as_percent_of_their_mean_size": 79.4}, "rev-vdW-DF2 against HSE06": {"on_each_member's_sign": {"agree": 2, "disagree": 1, "too_close_to_tell": 3}, "on_each_pair's_order": {"agree": 6, "disagree": 0, "too_close_to_tell": 9}, "mean_difference": -0.22, "mean_absolute_difference_as_percent_of_the_mean_size": 194.1, "mean_absolute_difference_in_changes_between_members_as_percent_of_their_mean_size": 77.0}}}, {"quantity": "the (0/-1) level, in eV above the middle of each method's own gap", "methods_and_checks": ["Plane-wave DFT, of single defects or pairs in free-standing monolayers, in cells of 72 to 252 sites at Γ, with no spin–orbit coupling. Each charge's lowest shape and spin was searched for, and charged cells are corrected to a lone defect. HSE06, r²SCAN+rVV10 and rev-vdW-DF2 are relaxed on their own lattices. The screened hybrid, whose exact exchange follows the sheet's screening, is a single point on HSE06's structure. X_Y is X on a site of Y, v a vacancy, ad an adatom and i an interstitial. The levels missed their lab check, by about 15% of the gap against 12 that were measured on substrates, and ordered those no better than chance. HSE06's type of doping was right in 24 of 26 cases. No formation energy was checked against a measurement."], "members": [{"member": "H_ad", "note": "HSE06's gap is 1.09 eV. In r²SCAN+rVV10, rev-vdW-DF2, r²SCAN+rVV10 with spin–orbit coupling and r²SCAN+rVV10 in the large cell a carrier spreads over the cell, unlike in HSE06. At the charge 0 the same atoms were 0.3 eV lower as another defect, in HSE06, which isn't counted.", "HSE06": 0.46, "screened hybrid": 0.38, "rev-vdW-DF2": 0.33}, {"member": "O_ad", "note": "No such level was found in or near the gap."}, {"member": "F_ad", "note": "HSE06's gap is 1.09 eV. A carrier spreads over the cell, so this is a shallow, band-like level whose depth is mostly set by the cell's size, above all in the screened hybrid. At the charge 0 the same atoms were 0.3 eV lower as another defect, in HSE06, which isn't counted. At the charge -1 the same atoms were 0.4 eV lower as another defect, in r²SCAN+rVV10's rough search, though against the neutral state the counted one then gained most of that in the main cell. In HSE06 the charge 0 is never the lowest (negative U).", "HSE06": -0.23, "screened hybrid": -0.17}, {"member": "Al_ad", "note": "HSE06's gap is 1.09 eV. A carrier spreads over the cell at one of the two charges, so this value depends on the cell's size. In r²SCAN+rVV10 it moves by -0.26 eV from Γ to the zone's boundary. In HSE06 the neutral adatom has moved one of the sheet's atoms 1.3 Å off its site, so this level may join two forms. At the charge 0, r²SCAN+rVV10 has another shape or spin than HSE06, and rev-vdW-DF2 starts from that. At the charge -1 the carrier is lower when spread over the cell in HSE06, where a higher state that holds it is counted. At the charge 0 the same atoms were 0.3 eV lower as another defect, in HSE06, which isn't counted.", "HSE06": 0.88, "screened hybrid": 0.73, "r²SCAN+rVV10": 0.89, "rev-vdW-DF2": 0.58}, {"member": "S_ad", "note": "No such level was found in or near the gap."}, {"member": "Cl_ad", "note": "HSE06's gap is 1.09 eV.", "HSE06": 0.52, "screened hybrid": 0.49, "r²SCAN+rVV10": 0.49, "rev-vdW-DF2": 0.41}, {"member": "Ti_ad", "note": "No such level was found in or near the gap."}, {"member": "Ni_ad", "note": "HSE06's gap is 1.09 eV. The defect overlaps its images, so this value depends on the cell's size. In r²SCAN+rVV10 it moves by +0.17 eV from Γ to the zone's boundary. At the charge -1 the carrier is lower when spread over the cell in HSE06 and r²SCAN+rVV10, where a higher state that holds it is counted. At the charge 0 the same atoms were 0.9 eV lower as another defect, in HSE06, which isn't counted. At the charge -1 the same atoms were 0.8 eV lower as another defect, in r²SCAN+rVV10's rough search, which isn't counted.", "HSE06": 0.77, "screened hybrid": 0.74, "r²SCAN+rVV10": 0.67}, {"member": "Au_ad", "note": "No such level was found in or near the gap."}]}]}